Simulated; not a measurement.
{"formula": "Ba2VO(PO4)2", "space_group": "C2/c", "property": "electronic permittivity and Born charges", "method": {"name": "HSE06 perturbation theory, with the ions held, on the structure from r²SCAN+U (U = 1 eV on V), in its magnetic order", "program": "dft", "known_error": "In our tests of HSE06 on 15 magnetic insulators, beside four in which it gave no value or didn't finish, the electronic permittivity was typically 6% from the measured one, and no crystal's mean error was much over 10%, except in two compounds of Eu, whose values were 20 and 51% too high."}, "notes": ["The indices and the reflectance, at normal incidence, hold well below the gap and above the vibrations, and the polarisability is by Clausius and Mossotti's relation. A single permittivity is a mean over directions, and the single index and the reflectance follow from the mean electronic permittivity. The principal indices are listed lowest first, and the birefringence is their spread.", "Tensors have x along a and y in the plane of a and b, and a Born tensor is that of the atom at its site's listed position, with a row for each direction of the field. An element's sites are numbered in the structure's order.", "The structure's stability wasn't tested in HSE06.", "The remaining notes are on the crystal's structure and ground state.", "A measured crystal that otherwise matches it is reported with a distortion to a lower symmetry, which the calculated one lacks.", "r²SCAN+U can choose the wrong magnetic order, or give one to a crystal that really has none.", "A U can give moments to a compound with one d electron that really has none, as it does the metal SrVO₃, and VO₂, whose ions really pair."], "caution": "The crystal's structure or ground state is in some doubt; see the notes after the results.", "values": {"electronic_permittivity": 2.81, "refractive_index": 1.68, "principal_refractive_indices": [1.655, 1.68, 1.691], "birefringence": 0.037, "reflectance_below_the_gap": 0.064, "electronic_polarisability_Å3_per_formula_unit": 19.2, "electronic_permittivity_tensor": [[2.83, 0, -0.02], [0, 2.74, 0], [-0.02, 0, 2.85]], "born_charges_e": [{"site": "Ba", "mean": 2.71, "tensor": [[2.66, 0.13, -0.07], [0.24, 2.86, 0.14], [-0.03, 0.06, 2.62]]}, {"site": "V", "mean": 3.55, "tensor": [[3.87, 0, 0.21], [0, 3.03, 0], [-0.48, 0, 3.77]]}, {"site": "P", "mean": 3.58, "tensor": [[3.64, -0.03, -0.43], [-0.14, 3.03, -0.32], [0.34, 0.28, 4.07]]}, {"site": "O1", "mean": -1.5, "tensor": [[-1.31, 0, -0.13], [0, -2.44, 0], [-0.08, 0, -0.76]]}, {"site": "O2", "mean": -1.84, "tensor": [[-1.43, 0.14, -0.66], [0.18, -1.07, 0.37], [-0.91, 0.18, -3.04]]}, {"site": "O3", "mean": -1.91, "tensor": [[-2.55, -0.11, 0.96], [-0.18, -1.21, 0.12], [0.97, -0.06, -1.95]]}, {"site": "O4", "mean": -1.73, "tensor": [[-1.61, 0.51, 0.17], [0.38, -2.01, -0.17], [0.03, -0.1, -1.56]]}, {"site": "O5", "mean": -1.84, "tensor": [[-2.0, 0.4, -0.01], [0.31, -1.9, 0.1], [-0.12, 0.12, -1.63]]}]}, "structure": {"cell": {"a": 17.633, "b": 5.483, "c": 9.453, "beta": 110.28}, "sites": [["Ba", "8f", 0.1628, 0.0183, 0.3271], ["V", "4e", 0, 0.5655, 0.25], ["P", "8f", 0.1306, 0.4687, 0.5743], ["O", "4e", 0, 0.8626, 0.25], ["O", "8f", 0.0557, 0.4008, 0.4351], ["O", "8f", 0.1037, 0.4867, 0.7149], ["O", "8f", 0.1693, 0.2901, 0.0581], ["O", "8f", 0.1909, 0.2571, 0.6016]], "relaxed_in": "r²SCAN+U (U = 1 eV on V)", "starting_structure": "a measured one from the Crystallography Open Database"}, "ground_state": {"method": "r²SCAN+U", "program": "dft", "energy_above_hull_meV_per_atom": 0, "magnetic_order": "ferromagnetic", "kind_of_order_is_decided_in_this_method": false}, "notes_on_the_results": {"notes": ["The remaining notes are on the crystal's structure and ground state.", "The crystal's relaxation began in space group C2 with 28 atoms in the primitive cell, and ended within 0.03 Å of the higher symmetry of space group C2/c.", "The magnetic order is undecided, since the lowest states are too close to rank with confidence."]}, "run_times": {"this_property": ["HSE06 single point (28 atoms, 10 k-points, spin-polarised): 3.2 min on 16 vCPUs (AMD EPYC).", "HSE06 DFPT permittivity and Born charges with their ground state (28 atoms, 10 k-points, spin-polarised): 16 min on 32 vCPUs (AMD EPYC).", "Together these used 9.5 vCPU-hours."]}}